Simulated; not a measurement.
{"formula": "MgGeSb2", "space_group": "I-42d", "property": "point defect", "of": {"defect": "Li on Mg's site"}, "method": {"name": "HSE06 supercell at one k-point, with the atoms held where r²SCAN+rVV10 left them after a search in PBEsol, and corrected for its size", "program": "VASP 6.6.1, with our DFT code for the band gap and the permittivities, and pydefect 0.10.1 for the correction"}, "notes": ["Charges from +1 to −1 were calculated, in a supercell of 48 atoms whose images lie 11.8 Å apart. There, at one mean-value k-point, away from Γ, VASP relaxed eight defect structures with PBEsol, and then, with r²SCAN+rVV10, the best at each charge that the defect held. A relaxation stops, often at its first step in the second functional, once it is predicted to gain under 4 meV more in the first or 8 meV in the second, and that gain is counted. One that runs out of steps may have up to 50 meV left. The size correction (after Kumagai and Oba) uses a static permittivity of 14.1 to 14.9 by axis.", "Only the nearest neighbours are listed, so longer bonds may be left out.", "A shallow level's depth isn't the hybrid's own, since the model takes its mass and permittivity from the study in r²SCAN.", "The remaining notes are on the crystal's structure and ground state.", "Without spin–orbit coupling, a narrow gap in r²SCAN+rVV10 of a compound of Sb, Te, Hg or Tl can be too wide as well as too narrow.", "With spin–orbit coupling a gap in r²SCAN+rVV10 is usually too narrow, so it needn't be nearer the real one than the gap without."], "structure": {"cell": {"a": 6.41, "c": 12.089}, "sites": [["Mg", "4a", 0, 0, 0], ["Ge", "4b", 0, 0, 0.5], ["Sb", "8d", 0.2717, 0.25, 0.125]], "relaxed_in": "r²SCAN+rVV10", "starting_structure": "a calculated one from the Alexandria database"}, "values": {"host_band_gap_eV": 1.0, "stable_charges": [0, -1], "transition_levels": [{"charges": "0/-1", "above_valence_band_eV": 0.02, "below_conduction_band_eV": 0.98, "kind": "shallow acceptor"}]}, "ground_state": {"method": "r²SCAN+rVV10", "program": "our DFT code", "energy_above_hull_meV_per_atom": 94, "magnetic_order": "none"}, "notes_on_the_results": {"notes": ["VASP then ran HSE06 on two of the defect's structures and on the perfect cell, with the atoms held. Those are the states that were stable in r²SCAN or might become so, and the hybrid hasn't tested any other charge. The valence-band top is the perfect cell's highest level, moved by r²SCAN's step from its k-point to the true top, and the gap of 1.0 eV is HSE06's by our DFT code. These values leave out spin–orbit coupling, which narrows the ground state's gap by 0.16 eV.", "As the Fermi level rises through the gap, the defect's charge goes from 0 to −1. (0/−1) is shallow: no deeper state of its hole was found, and a hydrogen-like model with a calculated band mass of 0.28 free-electron masses binds it by roughly 0.018 eV. No positive state was found to be stable in the gap.", "Counting from the valence-band top, the study from r²SCAN+rVV10's energies, in the same gap, has (0/−1) shallow, about 0.018 eV from the valence-band top by a hydrogen-like model.", "At a charge of −1, it has 4 Sb at 2.67 Å, where Mg had 4 Sb at 2.81 Å."], "on_the_method": {"known_error": "Only two deep acceptors' levels were checked, which were 0.06 and 0.13 eV deeper than measured."}}, "run_times": {"this_property": ["Our DFT code, r²SCAN single point, 2 runs (8 atoms): 8 s (36 k-points) and 11 s (147 k-points) on 4 vCPUs (AMD EPYC).", "Our DFT code, r²SCAN single point with band energies, 2 runs (8 atoms, 5×5×5 k-mesh): 9 s (bands at 7 k-points) and 21 s (bands at 61 k-points) on 4 vCPUs (AMD EPYC).", "Our DFT code, HSE06 single point with band energies (8 atoms, 75 k-points, bands at 3 k-points): 64 s on 16 vCPUs (AMD EPYC).", "Our DFT code, r²SCAN single point with band energies (8 atoms, 75 k-points, bands at 4 k-points): 7 s on 4 vCPUs (AMD EPYC).", "Our DFT code, r²SCAN DFPT Γ-point phonons, permittivity and Born charges with their ground state (8 atoms, 147 k-points, further k-points of its own for the field's response): 59 s on 16 vCPUs (AMD EPYC).", "pydefect, finite-size charge corrections, 8 runs: 2 to 3 s each on 4 vCPUs (AMD EPYC), summing to 19 s.", "Its runs, timed or not, include those on the perfect crystal, and the semilocal search for the defect's structures."]}}